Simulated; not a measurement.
{"formula": "Cu2InAlTe4", "space_group": "I-4", "property": "point defect", "of": {"defect": "F on Te's site"}, "method": {"name": "HSE06 supercell at one k-point, with the atoms held where r²SCAN+rVV10 left them after a search in PBEsol, and corrected for its size", "program": "VASP 6.6.1, with our DFT code for the band gap and the permittivities, and pydefect 0.10.1 for the correction", "known_error": "Twenty donors' levels were 0.13 eV from measured ones on average, but the eight deeper than 0.1 eV were 0.3 off and the worst 1.2."}, "notes": ["Charges from +1 to −1 were calculated, in a supercell of 48 atoms whose images lie 11.4 Å apart. There, at one mean-value k-point, away from Γ, VASP relaxed nine defect structures with PBEsol, and then, with r²SCAN+rVV10, the best at each charge that the defect held. A relaxation stops, often at its first step in the second functional, once it is predicted to gain under 4 meV more in the first or 8 meV in the second, and that gain is counted. One that runs out of steps may have up to 50 meV left. The size correction (after Kumagai and Oba) uses a static permittivity of 11.6 to 11.9 by axis.", "Only the nearest neighbours are listed, so longer bonds may be left out.", "The remaining notes are on the crystal's structure and ground state.", "r²SCAN+rVV10 puts Cu's and Ag's filled d levels too high, so such a compound's gap is typically 0.6 to 1.1 eV too narrow, and can close.", "With spin–orbit coupling a gap in r²SCAN+rVV10 is usually too narrow, so it needn't be nearer the real one than the gap without."], "values": {"host_band_gap_eV": 1.55, "stable_charges": [1, -1], "further_charges_may_be_stable": true, "transition_levels": [{"charges": "+1/-1", "above_valence_band_eV": 0.62, "below_conduction_band_eV": 0.93}]}, "structure": {"cell": {"a": 6.106, "c": 12.182}, "sites": [["Cu", "2a", 0, 0, 0], ["Cu", "2c", 0, 0.5, 0.25], ["In", "2b", 0, 0, 0.5], ["Al", "2d", 0, 0.5, 0.75], ["Te", "8g", 0.2286, 0.2372, 0.1303]], "relaxed_in": "r²SCAN+rVV10", "starting_structure": "a calculated one, made by putting other elements into a structure from the Materials Project or the Crystallography Open Database and relaxing it with the learned potential PET-OMat"}, "ground_state": {"method": "r²SCAN+rVV10", "program": "our DFT code", "energy_above_hull_meV_per_atom": 2, "magnetic_order": "none"}, "notes_on_the_results": {"notes": ["VASP then ran HSE06 on three of the defect's structures and on the perfect cell, with the atoms held. Those are the states that were stable in r²SCAN or might become so, and the hybrid hasn't tested any other charge. The valence-band top is the perfect cell's highest level, moved by r²SCAN's step from its k-point to the true top, and the gap of 1.5 eV is HSE06's by our DFT code. These values leave out spin–orbit coupling, which narrows the ground state's gap by 0.18 eV.", "As the Fermi level rises through the gap, the defect's charge goes from +1 to −1. (+1/−1) lies 0.62 eV above the valence-band top and 0.93 eV below the conduction-band bottom. It takes more than one electron at once, but there the charge 0 lies 0.05 eV higher, so near that a negative U isn't shown.", "Counting from the valence-band top, the study from r²SCAN+rVV10's energies, in the same gap, has (+1/−1) at 0.53 eV.", "At a charge of +1, it has 1 Al at 1.70 Å and 1 In at 2.94 Å, where Te had 2 Cu at 2.57 Å, 1 Al at 2.64 Å and 1 In at 2.80 Å (of which 2 Cu are now 3.63 to 3.85 Å away), and lies 1.0 Å off the site. At a charge of −1, it has 1 Al at 1.69 Å and 1 In at 2.61 Å, where Te had 2 Cu at 2.57 Å, 1 Al at 2.64 Å and 1 In at 2.80 Å (of which 2 Cu are now 3.40 to 3.47 Å away), and lies 1.2 Å off the site, and one In atom has moved 1.4 Å towards the defect's site."]}, "run_times": {"this_property": ["Our DFT code, r²SCAN single point, 2 runs (8 atoms): 8 s (4×4×4 k-mesh) and 15 s (200 k-points) on 4 vCPUs (AMD EPYC).", "Our DFT code, r²SCAN single point with band energies, 3 runs (8 atoms): from 12 s (4×4×4 k-mesh, bands at 23 k-points) to 22 s (4×4×4 k-mesh, bands at 62 k-points) on 4 vCPUs (AMD EPYC), summing to 46 s.", "Our DFT code, HSE06 single point with band energies (8 atoms, 75 k-points, bands at 2 k-points): 67 s on 16 vCPUs (AMD EPYC).", "Our DFT code, r²SCAN DFPT Γ-point phonons, permittivity and Born charges with their ground state (8 atoms, 5×5×5 k-mesh, 7×7×7 k-mesh for the density and further k-points of its own for the field's response): 89 s on 16 vCPUs (AMD EPYC).", "pydefect, finite-size charge corrections, 10 runs: 2 to 3 s each on 4 vCPUs, summing to 26 s.", "Its runs, timed or not, include those on the perfect crystal, and the semilocal search for the defect's structures."]}}